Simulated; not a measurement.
{"molecule": "Zr(NHtBu)(OMe)3", "what": "The cross section and rate for the ionisation of (tert-butylamido)trimethoxozirconium by electrons, with its polarisability, in the gas", "formula": "C7H19NO3Zr", "ligands": {"NHtBu": "tert-butylamido", "OMe": "methoxo"}, "about": "Each species is calculated as one molecule in vacuum, in its lowest form found. Molecules are chosen to fill series, and some have never been made.", "series": ["The ions of M(NHtBu)(OMe)3, in the gas", "The ions of Zr(OMe)3X, in the gas"], "method": {"structure": "The lowest form found of the neutral, a singlet, from starts that the learned potential OrbMol-v2 proposed. It was relaxed in ωB97X-D3(BJ), in PySCF.", "cross_section": "The binary-encounter-Bethe (BEB) model of Kim and Rudd (Phys. Rev. A 50, 3954), a formula with no fitted constant, on the binding and kinetic energies of Hartree–Fock orbitals from PySCF 2.15.1. Those are in def2-TZVP. The level with the largest share (99%) of the orbital that ωB97X-D3(BJ)'s ion lacks is moved to ωB97M-V's vertical ionisation energy, as is any that lies above that, and the others keep Hartree–Fock's energies, which are often too deep. The rates depend strongly on those levels, so they're rougher than the peak. It's the total over all the ions that a collision gives, but leaves out excitation followed by autoionisation. Orbitals of like energies are listed together. Atoms beyond Ne have that basis uncontracted, and SBKJC core potentials, after Huo and Kim (Chem. Phys. Lett. 319, 576). Ionisation from those cores is left out.", "on_G₀W₀'s_levels": "The same sum, on ωB97X-D3(BJ)'s orbitals in that basis, with their binding energies from PySCF's G₀W₀ (density-fitted, by analytic continuation), and with no level moved. Each estimates a band of the photoelectron spectrum, without spin–orbit coupling, though beyond about 20 eV a real band often breaks up into satellites. Levels that DFT puts deeper than 40 eV only keep DFT's energies, and are marked so. A level's make-up is Löwdin's, in the free atoms' orbitals.", "dipole_and_polarisability": "ωB97M-V without its VV10 term, in PySCF, with all electrons in x2c-TZVPPall and diffuse functions. The polarisability is the electronic part alone, from the dipole in small static fields."}, "checks_against_measurements": ["On 1 measured peak cross section of a transition metal's compound, BEB on Hartree–Fock's levels is off by 0.30 Å² (2.0%), but that is too few to judge. BEB on G₀W₀'s levels is off by 9.7%.", "The rates, and the cross sections away from the peak, aren't checked.", "On 23 measured first photoelectron bands of transition metals' compounds (mostly closed shells), G₀W₀ is off by a mean of 0.25 eV (2.6%) and at most 0.7 eV, which passes the limit of 5% that was set beforehand. Their deeper levels aren't checked.", "On 16 measured polarisabilities (of hydrides, halides, three metallocenes and OsO4), ωB97M-V is off by a mean of 0.31 Å³ (3.6%), which passes the limit of 6% that was set beforehand, as do its trends. It had no case like this one, so this counts as unchecked."], "vertical_ionisation_energy_eV": {"ωB97M-V": 8.03, "PBE0-D3(BJ)": 7.79, "r²SCAN-D4": 7.61, "B2GP-PLYP-D3(BJ)": 7.98}, "Hartree–Fock_orbitals_[binding_eV,kinetic_eV,electrons]": [[9.5, 42.8, 2, "moved to the ionisation energy"], [11.4, 54.0, 2], [11.6, 50.4, 6], [12.2, 44.8, 6], [12.9, 33.4, 2], [13.0, 37.3, 2], [13.8, 28.4, 2], [14.1, 32.9, 2], [14.6, 26.9, 2], [15.0, 28.2, 2], [16.2, 31.0, 4], [16.4, 41.6, 6], [16.6, 36.5, 6], [16.8, 42.3, 4], [16.9, 36.5, 2], [17.2, 30.0, 2], [20.1, 37.3, 2], [24.3, 43.8, 6], [25.2, 34.7, 4], [27.2, 43.0, 2], [31.4, 42.6, 2], [35.0, 69.9, 6], [41.9, 41.8, 6], [68.7, 27.7, 2], [305.9, 436.0, 14], [421.8, 601.9, 2], [558.5, 794.4, 6]], "BEB_cross_section_Å²": {"10 eV": 0.369, "12 eV": 0.839, "15 eV": 3.11, "20 eV": 8.99, "30 eV": 18.4, "50 eV": 26.9, "70 eV": 29.3, "100 eV": 29.1, "200 eV": 23.8, "500 eV": 14.3, "1000 eV": 8.71}, "its_peak": {"eV": 82, "Å²": 29.5}, "BEB_rate_coefficient_for_Maxwellian_electrons_m³_per_s": {"kT = 2 eV": {"value": 6.4e-16, "with_the_methods'_highest_and_lowest_ionisation_energies": [6.4e-16, 7.6e-16]}, "kT = 3 eV": {"value": 4.9e-15, "with_the_methods'_highest_and_lowest_ionisation_energies": [4.9e-15, 5.3e-15]}, "kT = 5 eV": {"value": 3.3e-14, "with_the_methods'_highest_and_lowest_ionisation_energies": [3.3e-14, 3.4e-14]}, "kT = 10 eV": {"value": 1.8e-13, "with_the_methods'_highest_and_lowest_ionisation_energies": [1.8e-13, 1.9e-13]}}, "on_G₀W₀'s_levels": {"G₀W₀_levels_[binding_eV,kinetic_eV,electrons,make-up]": [[8.3, 45.3, 2, "69% N 2p"], [9.9, 57.8, 2, "77% O 2p"], [10.2, 53.5, 6, "65% O 2p"], [10.9, 48.5, 4, "54% O 2p"], [11.0, 42.1, 2, "44% C 2p"], [12.0, 35.7, 4, "57% C 2p, 24% H 1s"], [13.0, 29.1, 2, "57% C 2p, 42% H 1s"], [13.0, 34.3, 2, "43% C 2p, 33% H 1s"], [13.9, 28.1, 4, "55% C 2p, 34% H 1s"], [15.0, 38.8, 12, "43% C 2p, 29% O 2p"], [15.1, 32.1, 4, "52% C 2p, 24% H 1s"], [15.1, 44.0, 2, "41% O 2p, 33% C 2p"], [15.2, 42.2, 2, "36% C 2p, 33% O 2p"], [15.4, 31.4, 2, "50% C 2p, 23% H 1s"], [15.8, 30.0, 2, "51% C 2p, 23% H 1s"], [18.0, 38.3, 2, "28% H 1s, 26% C 2p"], [21.6, 45.8, 6, "35% C 2s, 32% H 1s"], [22.2, 35.5, 4, "48% C 2s, 32% H 1s"], [23.4, 44.0, 2, "28% C 2s, 27% N 2s"], [26.7, 42.7, 2, "40% C 2s, 27% N 2s"], [29.6, 70.6, 6, "60% O 2s"], [36.7, 40.9, 6, "92% Zr 4p"], [60.3, 27.8, 2, "96% Zr 4s", "DFT's"], [279.9, 435.5, 14, "99% C 1s", "DFT's"], [390.8, 601.4, 2, "100% N 1s", "DFT's"], [522.2, 793.8, 6, "100% O 1s", "DFT's"]], "BEB_cross_section_Å²": {"10 eV": 0.293, "12 eV": 1.57, "15 eV": 4.75, "20 eV": 12.3, "30 eV": 23.0, "50 eV": 32.1, "70 eV": 34.3, "100 eV": 33.7, "200 eV": 27.1, "500 eV": 16.1, "1000 eV": 9.79}, "its_peak": {"eV": 77, "Å²": 34.4}, "BEB_rate_coefficient_for_Maxwellian_electrons_m³_per_s": {"kT = 2 eV": 9e-16, "kT = 3 eV": 7e-15, "kT = 5 eV": 4.5e-14, "kT = 10 eV": 2.3e-13}, "agreement": "Its first level, at 8.30 eV, is 3% above ωB97M-V's vertical ionisation energy. Its peak is 16% above that on Hartree–Fock's levels, and its rate at kT = 3 eV is 43% above theirs."}, "in_ωB97M-V": {"dipole_moment_D": 0.15, "mean_polarisability_Å³": 23.1}, "atoms_in_ωB97X-D3(BJ)_Å": "Zr 0.000 0.000 0.000; C 2.613 2.977 1.411; C 1.118 2.707 1.186; C 0.535 1.993 2.413; C 0.374 4.033 0.963; N 0.933 1.825 0.032; H 2.780 3.633 2.281; H 3.054 3.467 0.527; H 3.150 2.029 1.577; H 1.057 1.039 2.594; H 0.639 2.609 3.320; H -0.539 1.787 2.272; H 0.493 4.714 1.822; H 0.762 4.546 0.067; H -0.700 3.845 0.808; H 1.318 2.238 -0.811; C 1.602 -2.004 2.112; O 0.901 -1.255 1.171; H 2.093 -1.348 2.856; H 0.925 -2.688 2.656; H 2.386 -2.613 1.627; C 0.017 -1.227 -3.066; O 0.109 -0.563 -1.841; H 0.528 -2.206 -3.022; H 0.490 -0.629 -3.864; H -1.038 -1.399 -3.344; C -3.109 0.474 1.071; O -1.844 0.178 0.569; H -3.483 -0.348 1.708; H -3.087 1.396 1.683; H -3.833 0.629 0.251", "run_times": ["ωB97X-D3(BJ) relaxations of a neutral species, with its vibrations, and its single points in four functionals and with spin–orbit coupling, and its ions at that structure, its Hartree–Fock orbitals and its dipole in small fields, in PySCF (31 atoms): 2,366 s on 16 vCPUs (Intel Xeon).", "ωB97X-D3(BJ) single points of a neutral and its cation, with the neutral's Hartree–Fock orbitals and G0W0 levels, in PySCF (31 atoms): 521 s on 16 vCPUs (Intel Xeon)."]}